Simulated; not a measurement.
{"formula": "MgCo3Ru3P4", "space_group": "P-6m2", "property": "plasma frequency and Fermi velocity", "method": {"name": "r²SCAN", "program": "The DFT code and BoltzTraP2 26.3.1", "known_error": "In our tests on 28 metals, its plasma frequencies missed the measured ones by 13% in the median and were mostly too high, most of all in the magnets Fe and FeSn, at 1.7 and 2.6 times the measured."}, "notes": ["BoltzTraP2 interpolated the bands from 168 irreducible k-points. The sums over the Fermi surface are at 300 K, without spin–orbit coupling. The plasma frequency is Drude's, unscreened. All electrons are taken to have one mean free path λ, which isn't calculated. Correlations that make electrons heavier are left out.", "These are the figures of the magnetic order that is given, and can change much with that order.", "The remaining notes are on the crystal's structure and ground state.", "r²SCAN puts the magnetic metals Cr, Fe and Co too low in energy beside many of their compounds, so one that has been made can seem unstable, most of all where that element is among its competing phases.", "r²SCAN can give a metal moments that are too large, or that the real one lacks, and can choose the wrong order."], "structure": {"cell": {"a": 6.953, "c": 3.264}, "sites": [["Mg", "1a", 0, 0, 0], ["Co", "3j", 0.5436, 0.4564, 0], ["Ru", "3k", 0.195, 0.805, 0.5], ["P", "1c", "1/3", "2/3", 0], ["P", "3k", 0.8095, 0.1905, 0.5]], "relaxed_in": "r²SCAN", "starting_structure": "a calculated one from the Open Quantum Materials Database"}, "values": {"plasma_frequency_eV": 2.29, "rms_fermi_velocity_1e5_m_per_s": 2.0, "resistivity_times_mean_free_path_1e-16_ohm_m2": 21.0, "lowest_plasma_frequency_eV": 2.23, "highest_plasma_frequency_eV": 2.32, "resistivity_times_mean_free_path_along_best_axis_1e-16_ohm_m2": 20.6, "resistivity_times_mean_free_path_along_worst_axis_1e-16_ohm_m2": 21.9}, "ground_state": {"method": "r²SCAN", "program": "dft", "energy_above_hull_meV_per_atom": 19, "magnetic_order": "antiferromagnetic"}, "notes_on_the_results": {"notes": ["The plasma frequency is 2.32 eV in the ab plane and 2.23 along c, with a root mean square of 2.29. On their own k-mesh, these sums have 0.62 states per eV and atom at the Fermi level.", "The resistivity times λ is 20.6 × 10⁻¹⁶ Ω m² in the ab plane and 21.9 along c, with a harmonic mean of 21.0."]}, "run_times": {"this_property": ["r²SCAN single point with band energies, 5 runs (22 atoms, 392 k-points, spin-polarised): from 60 s (bands at 84 k-points) to 3.3 min (bands at 320 k-points) on 16 vCPUs (AMD EPYC), summing to 10 min.", "BoltzTraP2, band interpolation and Boltzmann transport, 3 runs (22 atoms): from 5 s (16 bands, 168 irreducible k-points) to 6 s (16 bands, 84 irreducible k-points) on 4 vCPUs (AMD EPYC), summing to 17 s.", "Together these used 2.7 vCPU-hours."]}}